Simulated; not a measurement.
{"formula": "Cu2InF6", "space_group": "Pnnm", "property": "magnetic ground state among collinear orders", "method": {"name": "r²SCAN", "program": "dft", "known_error": "On insulators without a U in our tests, it told rightly whether a magnet has a net moment or is an antiferromagnet in 124 of 135, missed measured ordered moments by 0.4 μB on average, and gave an order to 9 of 22 that really have none. Its competing phases and elements may have used one too. Put on one zero, their energies agreed within 0.13 meV per atom in nine of ten, but about one magnetic run in fifty ended in another state."}, "notes": ["The moments are spins alone, and a site's is that within a sphere whose radius is about 0.4 of its atom's shortest bond.", "A label such as F1 counts that element's sites, in the structure's order."], "caution": "Some of these results are doubtful; see the notes after them.", "structure": {"cell": {"a": 4.778, "b": 5.805, "c": 8.884}, "sites": [["Cu", "4e", 0, 0, 0.1822], ["In", "2c", 0, 0.5, 0], ["F", "4g", 0.1777, 0.1662, 0], ["F", "8h", 0.2485, 0.1422, 0.3334]], "relaxed_in": "r²SCAN", "starting_structure": "a calculated one from the Alexandria database"}, "values": {"magnetic_order": "ferromagnetic", "kind_of_order_is_decided_in_this_method": true, "net_moment_μB_per_formula_unit": 1.0, "magnetisation_T": 0.095, "site_moments_μB": {"Cu": 0.43, "F1": 0.04}, "list_of_orders": [{"order": "parallel spins", "energy_meV_per_magnetic_atom": 0}, {"order": "spins opposed in none of the Cu–Cu pairs at 3.24 Å, half at 3.95 Å and 2/5 at 5.82 Å", "energy_meV_per_magnetic_atom": 2.2}, {"order": "spins opposed in none of the Cu–Cu pairs at 3.24 Å, half at 3.95 Å and 3/5 at 5.82 Å", "energy_meV_per_magnetic_atom": 2.3}, {"order": "spins opposed in none of the Cu–Cu pairs at 3.24 Å and all at 3.95 Å", "energy_meV_per_magnetic_atom": 4.6}, {"order": "spins opposed in all of the Cu–Cu pairs at 3.24 Å", "energy_meV_per_magnetic_atom": 37}]}, "ground_state": {"method": "r²SCAN", "program": "dft", "energy_above_hull_meV_per_atom": 88}, "notes_on_the_results": {"notes": ["By their coarse meshes of k-points, the list's energies can be several meV off.", "This is the lowest state found from 17 collinear starts. The list's distances and energies, per Cu, are from rougher runs with fewer k-points, on the structure relaxed from parallel spins. With the full k-points, and relaxed only where that promised a gain, the best other state lies 2.2 meV per Cu higher. The list leaves out further states, from +26 up.", "Without a U, the gap in r²SCAN of a compound with moments on an open d shell can be several times too narrow."]}}